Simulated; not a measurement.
{"formula": "AlIrCl6", "space_group": "C2", "property": "refractive index and optical absorption", "method": {"name": "r²SCAN+rVV10 by independent particles, moved to HSE06's gap, without excitons, local fields, phonons or spin–orbit coupling", "program": "dft", "known_error": "In our tests on 54 crystals with direct gaps over 1.2 eV, it missed the refractive index measured below the gap by 3% on average, while Abbe numbers were about a quarter too high, and absorption near the edge was often only half the measured."}, "notes": ["Local fields would lower the index and the absorption most for light polarised perpendicular to its layers. In our tests on four layered semiconductors, that index less the one within the layers was 0.2 to 0.6 too high, so a large birefringence may be half the real one, and a small one many times too small or of the wrong sign. If p, d or f levels of Ir form a band edge, spin–orbit coupling mixes them, which can brighten a weak or forbidden transition, though not one that parity forbids.", "If this gap lies between the filled and the empty d levels of Ir, excitations within that shell can absorb light far below it.", "The onsets share the error of HSE06's gap. We have no test on such crystals, and in our tests on nine compounds of Pd, Pt or Ir without moments, none an oxide, fluoride or chloride, HSE06 missed the measured gap by 0.3 eV on average, either way.", "Coordinates of k are in the reciprocal axes of the conventional cell.", "The remaining notes are on the crystal's structure and ground state.", "In our tests on compounds of Rh, Ir, Pd, Pt or Au with oxygen or a halogen, the gap in r²SCAN+rVV10 was typically 30 to 50% narrower than HSE06's, which may itself be too wide."], "caution": "Some of these results are doubtful; see the notes after them.", "values": {"refractive_index_at_long_wavelengths": 1.97, "electronic_permittivity": 3.9, "refractive_index_at_589_nm": 2.02, "refractive_index_at_589_nm_by_polarisation": {"perpendicular to the ab plane": 1.95, "along a": 2.05, "along b": 2.06}, "birefringence_at_long_wavelengths": 0.089, "birefringence_at_589_nm": 0.103, "abbe_number": 28, "onset_of_direct_absorption_at_1_per_μm_eV": 3.91, "onset_above_band_gap_eV": 0.16, "onset_of_direct_absorption_at_10_per_μm_eV": 4.03, "direct_absorption_at_589_nm_per_μm": 0, "efficiency_of_an_ideal_solar_cell_0.5_μm_thick_by_direct_absorption_percent": 0.1}, "structure": {"cell": {"a": 5.955, "b": 10.309, "c": 6.052, "beta": 108.43}, "sites": [["Al", "2a", 0, 0, 0], ["Ir", "2a", 0, 0.3332, 0], ["Cl", "4c", 0.2205, 0.1652, 0.2309], ["Cl", "4c", 0.2485, 0.9913, 0.7712], ["Cl", "4c", 0.2476, 0.8436, 0.2292]], "relaxed_in": "r²SCAN+rVV10", "starting_structure": "a calculated one from the Open Quantum Materials Database"}, "ground_state": {"method": "r²SCAN+rVV10", "program": "dft", "energy_above_hull_meV_per_atom": 0, "magnetic_order": "none"}, "notes_on_the_results": {"notes": ["Every transition is moved up by 1.22 eV, which makes the least direct gap 3.80 eV, as in HSE06. The band gap in HSE06 is 3.75 eV, and without phonons nothing is absorbed between the two.", "The transition across r²SCAN+rVV10's least direct gap, at the zone-boundary point k = (0.5, 0.5, 0), is forbidden or nearly so: its Kane energy 2|p|²/m is under 0.01 eV. The first transition at that point whose mean Kane energy is 1 eV or more lies 1.92 eV higher.", "The polarisations' onsets lie close together: their spread, from where one reaches 1 per μm to where all do, is 0.07 eV.", "Up to 11 eV, the mean ε₂, smoothed by 0.1 eV, has 5 peaks, of which the lowest in energy and the most prominent are 1.6 at 4.2 eV, 4.2 at 5.8 eV, 5.3 at 6.5 eV and 3.5 at 7.6 eV.", "Spin–orbit coupling, which is left out, narrows the least direct gap by 0.06 eV, and may move the onsets by as much."]}, "run_times": {"this_property": ["HSE06 single point with band energies (8 atoms, 63 k-points, bands at 9 k-points): 16 s on 16 vCPUs (AMD EPYC).", "r²SCAN+rVV10 single point with independent-particle optics (8 atoms, 96 k-points, 24-point k-mesh for the optics, 70 bands, k·p interpolation between the k-points): 22 s on 4 vCPUs (AMD EPYC).", "r²SCAN+rVV10 single point with independent-particle optics (8 atoms, 96 k-points, 1 k-point for the optics, 21 empty bands): 17 s on 4 vCPUs (AMD EPYC).", "Together these used 6.9 vCPU-minutes."]}}